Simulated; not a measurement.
{"property": "binding energies and charge levels of a defect pair", "host": "zircon, ZrSiO₄", "formula": "ZrSiO4", "space_group": "I4_1/amd", "defect": "N on a site of O next to P on a site of Si", "symbol": "N_O–P_Si", "method": "The defects' values and the gaps are calculated by DFT, and not measured. The main ones are the hybrid HSE06's, with PBE0's and r²SCAN's beside them where those were obtained. The program is the DFT code, a plane-wave PAW code, at 420 eV, with one mean-value k-point in each supercell. In every functional the cell is held at r²SCAN's lattice, and the host's sites and the distances between them are r²SCAN's. At each charge r²SCAN relaxed many starts in the small cell (sites, bonds made or broken, spins and random moves), and the best of those in the main cell. HSE06 then relaxed the best few at the charges that might be stable, with further starts where a carrier might settle on one atom. PBE0, whose gap is wider, relaxed HSE06's lowest states again. Charged cells have Kumagai and Oba's correction (Phys. Rev. B 89, 195205), by our own code, with the static permittivity. Band edges are the perfect crystal's in the same functional, a hybrid's from a coarse mesh plus r²SCAN's change to a fine one, and they aren't shifted to the measured gap. As a check of the size, r²SCAN's lowest structures were relaxed again in the large cell. There is no spin–orbit coupling, dispersion term or vibrational energy. Each run's spin is collinear and fixed. Open shells with no net spin were tried only on dangling bonds in a covalent crystal, or where some moments had turned over by themselves. Holes on separate anions were mostly tried only with parallel spins, so their net spin is undecided.", "known_error": "Against 60 measured levels of pairs, most of them in Si and none a deep one in an oxide, this method's HSE06 missed by 0.09 eV on average and by at most 0.42, so close levels or spins may be in the wrong order, and 14 of the 60 came out metastable or at or beyond a band's edge. Against 18 measured binding energies HSE06 missed by 0.21 eV on average and by at most 0.74, nearly always binding too strongly. Other functionals' values weren't checked against measurements. Levels in wide-gap oxides and nitrides are probably less sure, since they move with the share of exact exchange. The large cell moved about 95% of r²SCAN's levels and bindings by 0.09 eV or less, though it tends to move a layered host's further. Searching 61 defects again, with three times the random moves, found a lower state in HSE06 for 5 of them, by 0.2 to 0.5 eV, and at 7 of 183 stable charges.", "definitions": "The two parts are nearest neighbours of their kinds of site, and an interstitial lies beside its partner or on an atom beside it. A binding energy is the separate parts' energy less the pair's, so it's positive where they attract. At a fixed charge the parts share it in the cheapest way that their counted states allow, which may leave a hole (h⁺) or an electron (e⁻) to the crystal. At a given Fermi level each has its own stable charge, and electrons come and go at that level. A neutral defect is the lowest of its neutral state and its charged ones with their carriers given to the crystal, at the band's edge or self-trapped. Each charge has the lowest sites, shape and spin that were found for it, so a level may join states on unlike sites. Levels are thermodynamic. Stable charges, structures and unlabelled values are HSE06's. A level at or just beyond an edge is of a localised state, and may lie inside the real gap, above all where HSE06's is too narrow. Another functional's values are for the same charges, from its own valence band, and may lie outside its own gap. They're left out where no such state was obtained in it, or its lowest isn't counted. A state isn't counted if a carrier has over 30% of its weight spread on the far half of the atoms, so shallow, hydrogen-like levels are missing, and such a donor or acceptor shows as charged across the gap. Nor is one in which the host breaks down at an extreme charge, by joining its anions with more holes than the parts bring or by further atoms leaving their sites, though most that have a milder charge's shape do count, as do most pairs with v_O at +2. Such states weren't searched in full. A state's energy is its cell's less the perfect cell's, with its electrons exchanged at the valence band's top and no reservoir for its atoms. Its nearest atoms are in Å from its middle. An atom's moment is the spin in its share of the cell, which can be a neighbour's dangling bond's. A small v is a vacancy.", "notes_with_values_in_HSE06_unless_they_name_another_method": ["Some of these results are doubtful; see the notes after them."], "band_gap_eV": {"HSE06": 6.45, "PBE0": 7.23, "r2SCAN": 5.24}, "binding_energies": {"at_fixed_charge": [{"reaction": "N_O(+5) + P_Si(+1) → N_O–P_Si(+6)", "doubt": "Undecided, since in HSE06 it would move by -1.4 eV with the rearranged states that aren't counted.", "binding_eV": {"HSE06": -2.23, "PBE0": -2.23, "r2SCAN": -2.11, "r2SCAN_in_the_large_cell": -2.31}}, {"reaction": "N_O(+4) + P_Si(+1) → N_O–P_Si(+5)", "doubt": "Undecided, since in HSE06 it would move by +1.0 eV with the rearranged states that aren't counted.", "binding_eV": {"HSE06": -1.85, "PBE0": -1.85, "r2SCAN": -1.76, "r2SCAN_in_the_large_cell": -1.76}}, {"reaction": "N_O(+2) + P_Si(+1) → N_O–P_Si(+3)", "binding_eV": {"HSE06": -0.77, "PBE0": -0.78, "r2SCAN": -0.83, "r2SCAN_in_the_large_cell": -0.82}}, {"reaction": "N_O(+1) + P_Si(+1) → N_O–P_Si(+2)", "binding_eV": {"HSE06": -0.19, "PBE0": -0.19, "r2SCAN": -0.32, "r2SCAN_in_the_large_cell": -0.3}}, {"reaction": "N_O(0) + P_Si(+1) → N_O–P_Si(+1)", "binding_eV": {"HSE06": 0.21, "PBE0": 0.21, "r2SCAN": 0.25, "r2SCAN_in_the_large_cell": 0.25}}, {"reaction": "N_O(-1) + P_Si(+1) → N_O–P_Si(0)", "binding_eV": {"HSE06": 1.0, "PBE0": 1.01, "r2SCAN": 1.02, "r2SCAN_in_the_large_cell": 1.02}}, {"reaction": "N_O(-1) + P_Si(-1) → N_O–P_Si(-2)", "binding_eV": {"HSE06": 0.19, "PBE0": 0.19, "r2SCAN": 0.2, "r2SCAN_in_the_large_cell": 0.2}}], "by_fermi_level_in_HSE06": [{"fermi_level": "the valence band's top", "reaction": "N_O(+5) + P_Si(+1) → N_O–P_Si(+6)", "doubt": "Undecided, since in HSE06 it would move by +0.8 eV with the rearranged states that aren't counted.", "binding_eV": {"HSE06": -2.23}}, {"fermi_level": "mid-gap", "reaction": "N_O(-1) + P_Si(+1) → N_O–P_Si(0)", "binding_eV": {"HSE06": 1.0}}, {"fermi_level": "the host's own trapped electron's", "reaction": "N_O(-1) + P_Si(-3) → N_O–P_Si(-2) + 2 e⁻", "binding_eV": {"HSE06": -0.1}}], "between_neutral_defects_in_HSE06": {"binding_eV": {"HSE06": 4.49}, "with_their_carriers_in_the_crystal": []}, "further_apart_in_r2SCAN": {"charge": 0, "about": "Some pairings beyond nearest neighbours, on the nearest pair's kinds of site, each relaxed once at its spin, with no search. A negative energy means that it's bound more strongly.", "pairings": [{"sites_apart_Å": 3.32, "energy_above_the_nearest_pair_eV": {"r2SCAN": 0.72}}, {"sites_apart_Å": 3.56, "energy_above_the_nearest_pair_eV": {"r2SCAN": 0.76}}, {"sites_apart_Å": 4.01, "energy_above_the_nearest_pair_eV": {"r2SCAN": 0.65}}, {"sites_apart_Å": 4.36, "energy_above_the_nearest_pair_eV": {"r2SCAN": 0.75}}]}}, "stable_charges_in_HSE06": [6, 5, 3, 2, 1, 0, -2], "charge_transition_levels": [{"transition": "(+6/+5)", "above_valence_band_eV": {"HSE06": 0.43, "PBE0": 0.8, "r2SCAN": -0.46, "r2SCAN_in_the_large_cell": -0.5}, "below_conduction_band_in_HSE06_eV": 6.03}, {"transition": "(+5/+3)", "above_valence_band_eV": {"HSE06": 0.53, "PBE0": 0.92, "r2SCAN": -0.32, "r2SCAN_in_the_large_cell": -0.37}, "below_conduction_band_in_HSE06_eV": 5.92}, {"transition": "(+3/+2)", "above_valence_band_eV": {"HSE06": 0.58, "PBE0": 0.97, "r2SCAN": -0.25, "r2SCAN_in_the_large_cell": -0.26}, "below_conduction_band_in_HSE06_eV": 5.87}, {"transition": "(+2/+1)", "above_valence_band_eV": {"HSE06": 1.06, "PBE0": 1.44, "r2SCAN": -0.01, "r2SCAN_in_the_large_cell": 0.01}, "below_conduction_band_in_HSE06_eV": 5.39}, {"transition": "(+1/0)", "above_valence_band_eV": {"HSE06": 1.68, "PBE0": 2.08, "r2SCAN": 0.92, "r2SCAN_in_the_large_cell": 0.92}, "below_conduction_band_in_HSE06_eV": 4.77}, {"transition": "(0/-2)", "above_valence_band_eV": {"HSE06": 6.01, "PBE0": 6.41, "r2SCAN": 5.2, "r2SCAN_in_the_large_cell": 5.2}, "below_conduction_band_in_HSE06_eV": 0.44}], "levels_of_metastable_charges_between": [{"transition": "(+5/+4)", "above_valence_band_eV": {"HSE06": 0.65, "r2SCAN": -0.27}, "below_conduction_band_in_HSE06_eV": 5.8}, {"transition": "(+4/+3)", "above_valence_band_eV": {"HSE06": 0.42, "r2SCAN": -0.38}, "below_conduction_band_in_HSE06_eV": 6.03}, {"transition": "(0/-1)", "above_valence_band_eV": {"HSE06": 6.19}, "below_conduction_band_in_HSE06_eV": 0.26}, {"transition": "(-1/-2)", "above_valence_band_eV": {"HSE06": 5.84}, "below_conduction_band_in_HSE06_eV": 0.62}], "parts_alone": {"N_O": {"stable_charges_in_HSE06": [5, 4, 2, 1, 0, -1], "charge_transition_levels": [{"transition": "(+5/+4)", "above_valence_band_eV": {"HSE06": 0.81, "PBE0": 1.18, "r2SCAN": -0.11, "r2SCAN_in_the_large_cell": 0.06}, "below_conduction_band_in_HSE06_eV": 5.65}, {"transition": "(+4/+2)", "above_valence_band_eV": {"HSE06": 1.07, "PBE0": 1.46, "r2SCAN": 0.14, "r2SCAN_in_the_large_cell": 0.1}, "below_conduction_band_in_HSE06_eV": 5.38}, {"transition": "(+2/+1)", "above_valence_band_eV": {"HSE06": 1.16, "PBE0": 1.56, "r2SCAN": 0.26, "r2SCAN_in_the_large_cell": 0.26}, "below_conduction_band_in_HSE06_eV": 5.29}, {"transition": "(+1/0)", "above_valence_band_eV": {"HSE06": 1.46, "PBE0": 1.84, "r2SCAN": 0.57, "r2SCAN_in_the_large_cell": 0.56}, "below_conduction_band_in_HSE06_eV": 4.99}, {"transition": "(0/-1)", "above_valence_band_eV": {"HSE06": 2.47, "PBE0": 2.87, "r2SCAN": 1.69, "r2SCAN_in_the_large_cell": 1.69}, "below_conduction_band_in_HSE06_eV": 3.98}], "levels_of_metastable_charges_between": [{"transition": "(+4/+3)", "above_valence_band_eV": {"HSE06": 1.41, "PBE0": 1.79, "r2SCAN": 0.41, "r2SCAN_in_the_large_cell": 0.34}, "below_conduction_band_in_HSE06_eV": 5.04}, {"transition": "(+3/+2)", "above_valence_band_eV": {"HSE06": 0.74, "PBE0": 1.13, "r2SCAN": -0.13, "r2SCAN_in_the_large_cell": -0.13}, "below_conduction_band_in_HSE06_eV": 5.71}]}, "P_Si": {"stable_charges_in_HSE06": [1, -1, -3], "charge_transition_levels": [{"transition": "(+1/-1)", "above_valence_band_eV": {"HSE06": 5.6, "PBE0": 6.0, "r2SCAN": 4.79, "r2SCAN_in_the_large_cell": 4.79}, "below_conduction_band_in_HSE06_eV": 0.85}, {"transition": "(-1/-3)", "above_valence_band_eV": {"HSE06": 6.22, "PBE0": 6.62, "r2SCAN": 5.37, "r2SCAN_in_the_large_cell": 5.39}, "below_conduction_band_in_HSE06_eV": 0.23}], "levels_of_metastable_charges_between": [{"transition": "(+1/0)", "above_valence_band_eV": {"HSE06": 5.96, "PBE0": 6.35, "r2SCAN": 5.07, "r2SCAN_in_the_large_cell": 5.07}, "below_conduction_band_in_HSE06_eV": 0.5}, {"transition": "(0/-1)", "above_valence_band_eV": {"HSE06": 5.25, "PBE0": 5.65, "r2SCAN": 4.52, "r2SCAN_in_the_large_cell": 4.51}, "below_conduction_band_in_HSE06_eV": 1.2}, {"transition": "(-2/-3)", "above_valence_band_eV": {"HSE06": 5.42, "r2SCAN": 4.68}, "below_conduction_band_in_HSE06_eV": 1.04}]}}, "states": [{"method": "HSE06", "charge": 8, "stable_for_fermi_levels_eV": null, "net_spin_μB": 0, "structure": "One N lies 0.53 Å from a 4-fold site of Si, with 3 O at 1.23 to 1.24 Å and 1 Zr at 2.86 Å. One P lies between the sites, with 4 O at 1.48 to 1.59 Å and 1 Si at 2.46 Å. A 3-fold site of O is empty, 3.94 Å from the N and 2.54 Å from the P. Those two atoms are 3.30 Å apart. Of the host's other atoms, these have drawn together: Si–O from 3.31 to 1.74 Å. Of the host's other atoms, these have drawn apart: O–Zr from 2.28 to 3.38 Å and O–Zr from 2.28 to 3.16 Å.", "energy_eV": {"HSE06": 61.245}, "of_which_Kumagai_Oba_correction_eV": 7.426}, {"method": "HSE06", "charge": 6, "stable_for_fermi_levels_eV": [0.0, 0.43], "net_spin_μB": 0, "structure": "One P lies between the sites, with 4 O at 1.49 to 1.63 Å and 1 Si at 2.41 Å. One N lies between the sites, with 2 O at 1.17 to 1.41 Å. A 4-fold site of Si is empty, 1.57 Å from the P and 1.81 Å from the N. A 3-fold site of O is empty, 2.33 Å from the P and 1.73 Å from the N. The two empty sites are 1.62 Å apart. Those two atoms are 3.27 Å apart.", "energy_eV": {"HSE06": 61.136}, "of_which_Kumagai_Oba_correction_eV": 4.373, "nearest_atoms": ["P -1.40 0.99 -0.05", "N 1.46 -0.58 0.21", "O 1.36 0.04 1.20", "O 2.84 -0.77 -0.09", "O -1.35 0.40 1.32", "O -0.16 1.63 -0.60", "O -2.91 1.57 -0.15", "O -1.73 -0.01 -1.30", "Zr -0.07 -3.11 -1.03", "O -0.02 -1.66 -2.83", "O 1.16 -2.86 0.85", "Si -3.43 0.15 -1.02", "Zr 0.10 0.48 -2.76", "Si 3.28 0.60 -1.14", "O 2.03 0.57 -2.14", "O -1.25 -2.81 0.82", "O -1.25 3.61 0.87", "O 3.33 1.61 0.09", "O -3.67 -0.83 0.18", "O 2.02 -2.96 -1.44", "O 3.27 -1.65 2.29", "Zr 3.51 0.50 2.09"]}, {"method": "HSE06", "charge": 5, "stable_for_fermi_levels_eV": [0.43, 0.53], "net_spin_μB": 1, "structure": "One P lies between the sites, with 4 O at 1.50 to 1.63 Å and 1 Si at 2.40 Å. One N lies between the sites, with 1 O at 1.15 Å. A 4-fold site of Si is empty, 1.62 Å from the P and 1.30 Å from the N. A 3-fold site of O is empty, 2.38 Å from the P and 1.34 Å from the N. The two empty sites are 1.62 Å apart. Those two atoms are 2.81 Å apart. Its largest moments, in μB, are 0.69 on N and 0.24 on O.", "energy_eV": {"HSE06": 61.561}, "of_which_Kumagai_Oba_correction_eV": 3.084, "nearest_atoms": ["P -1.28 1.01 -0.09", "N 1.01 -0.56 0.32", "O 1.35 0.02 1.25", "O -1.24 0.44 1.29", "O -0.03 1.64 -0.62", "O -2.78 1.58 -0.21", "O -1.59 0.00 -1.33", "O 1.30 -2.82 0.82", "Zr 0.11 -3.12 -1.07", "O 0.13 -1.68 -2.86", "Si -3.29 0.13 -1.06", "Zr 0.33 0.44 -2.77", "O 3.58 -0.82 0.00", "O -1.09 3.61 0.83", "O -1.10 -2.85 0.80", "O 2.21 0.37 -2.08", "O -3.51 -0.84 0.15", "Si 0.08 -2.87 1.92"]}, {"method": "HSE06", "charge": 4, "stable_for_fermi_levels_eV": null, "net_spin_μB": 0, "structure": "One O lies between the sites, with 1 N at 1.20 Å, 2 Zr at 2.40 to 2.83 Å, 1 P at 2.51 Å, 6 O at 2.51 to 2.98 Å and 1 Si at 2.87 Å. One N lies 0.60 Å from a 3-fold site of O, with 1 O at 1.20 Å, 1 P at 1.78 Å and 1 Zr at 2.34 Å. One P lies on a 4-fold site of Si, with 3 O at 1.50 Å and 1 N at 1.78 Å. A 3-fold site of O is empty, 1.26 Å from the O, 2.35 Å from the N and 3.71 Å from the P. Of the host's other atoms, these have drawn together: O–Si from 3.31 to 1.73 Å. Of the host's other atoms, these have drawn apart: O–Zr from 2.28 to 3.13 Å.", "energy_eV": {"HSE06": 62.211}, "of_which_Kumagai_Oba_correction_eV": 1.885}, {"method": "HSE06", "charge": 3, "stable_for_fermi_levels_eV": [0.53, 0.58], "net_spin_μB": 1, "structure": "One O lies between the sites, with 1 N at 1.30 Å, 2 Zr at 2.21 to 2.65 Å, 5 O at 2.48 to 2.78 Å, 1 P at 2.56 Å and 1 Si at 2.75 Å. One N lies 0.62 Å from a 3-fold site of O, with 1 O at 1.30 Å, 1 P at 1.69 Å and 1 Zr at 2.21 Å. One P lies on a 4-fold site of Si, with 3 O at 1.51 to 1.52 Å and 1 N at 1.69 Å. A 3-fold site of O is empty, 1.01 Å from the O, 2.28 Å from the N and 3.53 Å from the P. Of the host's other atoms, these have drawn together: O–Si from 3.31 to 1.75 Å. Of the host's other atoms, these have drawn apart: O–Zr from 2.28 to 3.11 Å. Its largest moments, in μB, are 0.51 on N and 0.39 on O.", "energy_eV": {"HSE06": 62.63}, "of_which_Kumagai_Oba_correction_eV": 1.005, "nearest_atoms": ["O 0.31 -0.60 0.07", "N -0.35 0.30 -0.61", "P -0.55 1.81 0.13", "O 0.60 1.97 1.10", "O -0.62 2.77 -1.05", "O -1.78 1.79 1.02", "Zr -0.70 -1.63 -1.61", "Zr 2.80 -1.49 -0.03", "O 1.48 -1.57 -1.89", "Si -1.39 -1.51 2.02", "O -2.00 -1.58 0.55", "O -0.59 -0.23 2.58", "O -0.49 -2.73 2.56", "O 2.72 0.60 -0.44", "O 2.62 -2.68 1.86", "O -0.60 -3.59 -1.05", "O 2.68 -0.28 1.88", "O -0.64 -0.29 -3.40", "Zr -0.61 1.82 3.10", "Zr -0.61 1.84 -3.16", "O -2.50 -1.55 3.37"], "next_state_found": {"method": "HSE06", "higher_by_eV": {"HSE06": 0.05}, "net_spin_μB": 1, "structure": "One N lies 0.94 Å from a 3-fold site of O, with 1 O at 1.37 Å, 1 P at 1.75 Å and 1 Zr at 2.25 Å. One P lies on a 4-fold site of Si, with 3 O at 1.50 to 1.51 Å and 1 N at 1.75 Å. Those two atoms are 1.75 Å apart. Its largest moments, in μB, are 0.75 on N and 0.10 on O."}}, {"method": "HSE06", "charge": 2, "stable_for_fermi_levels_eV": [0.58, 1.06], "net_spin_μB": 0, "structure": "One N lies 0.52 Å from a 3-fold site of O, with 1 O at 1.48 Å, 1 P at 1.68 Å and 2 Zr at 2.31 to 2.40 Å. One P lies on a 4-fold site of Si, with 3 O at 1.52 to 1.53 Å and 1 N at 1.68 Å. Those two atoms are 1.68 Å apart.", "energy_eV": {"HSE06": 63.214}, "of_which_Kumagai_Oba_correction_eV": 0.506, "nearest_atoms": ["N -0.19 -0.58 -0.58", "P 0.19 0.58 0.58", "O -1.29 0.03 -1.36", "O 0.34 1.77 -0.37", "O 1.42 0.32 1.43", "O -0.92 0.62 1.63", "Zr 0.46 0.47 -2.52", "Zr 0.25 -2.91 -0.95", "O 0.33 -1.64 -2.85", "Si -2.90 0.36 -0.79", "O -0.95 -2.89 0.99", "O -1.82 -2.85 -1.35"], "next_state_found": {"method": "HSE06", "higher_by_eV": {"HSE06": 0.16}, "net_spin_μB": 0, "structure": "One N lies 0.85 Å from a 3-fold site of O, with 1 O at 1.48 Å, 1 P at 1.64 Å and 1 Zr at 2.15 Å. One P lies on a 4-fold site of Si, with 3 O at 1.52 to 1.54 Å and 1 N at 1.64 Å. Those two atoms are 1.64 Å apart."}}, {"method": "HSE06", "charge": 1, "stable_for_fermi_levels_eV": [1.06, 1.68], "net_spin_μB": 1, "structure": "One N lies on a 3-fold site of O, with 1 P at 1.64 Å, 2 Zr at 2.26 to 2.33 Å and 8 O at 2.42 to 2.86 Å. One P lies on a 4-fold site of Si, with 3 O at 1.53 Å and 1 N at 1.64 Å. Those two atoms are 1.64 Å apart. Its largest moments, in μB, are 0.84 on N.", "energy_eV": {"HSE06": 64.278}, "of_which_Kumagai_Oba_correction_eV": 0.134, "nearest_atoms": ["N 0.00 -0.63 -0.53", "P 0.00 0.63 0.53", "O 0.00 1.80 -0.46", "O 1.18 0.60 1.50", "O -1.18 0.60 1.50", "Zr 0.00 -2.83 -1.00", "Zr 0.00 0.55 -2.54", "O 0.00 -1.55 -2.91", "O -2.07 0.56 -2.04", "O 2.07 0.55 -2.04", "O 1.22 -2.77 0.92", "O -1.22 -2.77 0.92"]}, {"method": "HSE06", "charge": 0, "stable_for_fermi_levels_eV": [1.68, 6.01], "net_spin_μB": 0, "structure": "One P lies on a 4-fold site of Si, with 1 N at 1.56 Å and 3 O at 1.56 to 1.57 Å. One N lies on a 3-fold site of O, with 1 P at 1.56 Å, 2 Zr at 2.12 to 2.21 Å and 4 O at 2.42 to 2.68 Å. Those two atoms are 1.56 Å apart.", "energy_eV": {"HSE06": 65.958}, "of_which_Kumagai_Oba_correction_eV": 0, "nearest_atoms": ["P 0.00 -0.58 0.52", "N 0.00 0.58 -0.52", "O 0.00 -1.84 -0.41", "O -1.17 -0.64 1.57", "O 1.17 -0.64 1.56", "Zr 0.00 2.65 -0.95", "Zr 0.00 -0.57 -2.41", "O 0.00 1.49 -2.89", "O 2.11 -0.65 -2.04", "O -2.11 -0.65 -2.04", "O -1.22 2.72 0.98", "O 1.23 2.72 0.98"]}, {"method": "HSE06", "charge": -1, "stable_for_fermi_levels_eV": null, "net_spin_μB": 1, "structure": "One P lies on a 4-fold site of Si, with 3 O at 1.55 to 1.57 Å and 1 N at 1.56 Å. One N lies on a 3-fold site of O, with 1 P at 1.56 Å, 2 Zr at 2.11 to 2.20 Å and 4 O at 2.41 to 2.69 Å. Those two atoms are 1.56 Å apart. Its largest moments, in μB, are 0.71 on Zr.", "energy_eV": {"HSE06": 72.149}, "of_which_Kumagai_Oba_correction_eV": 0.107}, {"method": "HSE06", "charge": -2, "stable_for_fermi_levels_eV": [6.01, 6.45], "net_spin_μB": 0, "structure": "One P lies between the sites, with 1 N at 1.57 Å, 2 O at 1.62 Å and 1 Si at 2.29 Å. One N lies on a 3-fold site of O, with 1 P at 1.57 Å, 2 Zr at 2.12 to 2.15 Å and 2 O at 2.48 to 2.57 Å. A 4-fold site of Si is empty, 1.12 Å from the P and 1.66 Å from the N. Those two atoms are 1.57 Å apart.", "energy_eV": {"HSE06": 77.986}, "of_which_Kumagai_Oba_correction_eV": 0.447, "nearest_atoms": ["P 0.00 0.27 0.67", "N 0.00 0.48 -0.89", "O -1.18 -0.60 1.36", "O 1.17 -0.60 1.36", "O 0.00 -2.08 -1.01", "Zr 0.00 2.55 -1.33", "Zr 0.00 -0.82 -2.60", "Si 0.00 2.34 1.66", "O 0.00 1.35 -3.22", "O -0.01 1.34 3.03", "O 1.26 2.71 0.64", "O -1.27 2.71 0.64", "Zr 0.00 -0.77 3.32", "O 2.14 -0.76 -2.37", "O -2.14 -0.77 -2.38"], "next_state_found": {"method": "HSE06", "higher_by_eV": {"HSE06": 0.02}, "net_spin_μB": 0, "structure": "One P lies between the sites, with 2 O at 1.58 to 1.61 Å, 1 N at 1.60 Å and 1 Si at 2.30 Å. One N lies on a 3-fold site of O, with 1 P at 1.60 Å, 2 Zr at 2.05 to 2.23 Å and 2 O at 2.42 to 2.53 Å. A 4-fold site of Si is empty, 1.11 Å from the P and 1.66 Å from the N. Those two atoms are 1.60 Å apart."}}], "search": {"charges_tried": [-6, -5, -4, -3, -2, -1, 0, 1, 2, 3, 4, 5, 6, 7, 8], "r2SCAN_relaxations_in_the_small_cell": 843, "r2SCAN_relaxations_in_the_main_cell": 85, "HSE06_relaxations": 42}, "host_crystal": {"lattice": "relaxed in r²SCAN", "primitive_cell_Å": ["3.3118 3.3118 2.9941", "-3.3118 -3.3118 2.9941", "3.3118 -3.3118 -2.9941"], "atoms_Å": ["Zr 0.0000 -1.6559 0.7485", "Zr 3.3118 -1.6559 2.2456", "Si 3.3118 -1.6559 -0.7485", "Si 0.0000 -1.6559 3.7426", "O 3.3118 -2.8747 -1.8211", "O 0.0000 -0.4371 4.8152", "O 1.2188 -1.6559 2.6700", "O 2.0930 -1.6559 0.3241", "O 0.0000 -3.7489 1.1729", "O 3.3118 0.4371 1.8211", "O -1.2188 -1.6559 2.6700", "O 4.5306 -1.6559 0.3241"], "static_permittivity_in_r2SCAN_xx_yy_zz": [12.6, 12.6, 11.9], "supercells": {"small": {"atoms": 96, "nearest_image_Å": 11.1}, "main": {"atoms": 180, "nearest_image_Å": 13.8, "matrix": [[-3, -2, -2], [2, 0, -1], [0, -1, 2]], "k_point": [0.23, -0.23, -0.25]}, "large": {"atoms": 360, "nearest_image_Å": 16}}}, "notes_on_the_results": {"notes_with_values_in_HSE06_unless_they_name_another_method": ["N_O–P_Si(+6) has a charge correction of 4.4 eV, so its energy is less sure.", "N_O–P_Si(+6) fits a point charge poorly, so its correction may be off by 0.3 eV, by a rough estimate.", "N_O–P_Si(+5) has a charge correction of 3.1 eV, so its energy is less sure.", "N_O–P_Si(+5) fits a point charge poorly, so its correction may be off by 0.2 eV, by a rough estimate.", "N_O–P_Si(+3) has more of the host's atoms off their sites than at 0, so its further carriers may be held by the rearranged host as much as by the defect.", "N_O–P_Si(+5) has a state in which atoms of the host have joined or left their sites, which isn't counted, whether the host or a guest holds the further holes. It would lie under the less positive charges for a Fermi level below 1.32 eV. The state that is given lies 2.58 eV above it.", "N_O–P_Si(+7) has a state in which atoms of the host have joined or left their sites, which isn't counted, whether the host or a guest holds the further holes. It would lie under the less positive charges for a Fermi level below 0.71 eV.", "N_O(+5) is metastable: in r²SCAN the same atoms are 1.26 eV lower as another defect, which isn't counted and wasn't itself searched. There: One N lies 0.60 Å from a 4-fold site of Si, with 2 O at 1.26 to 1.27 Å and 1 Zr at 2.84 Å. One Si lies between the sites, with 4 O at 1.59 to 1.68 Å. A 3-fold site of O is empty, 1.59 Å from the N and 3.21 Å from the Si. Those two atoms are 3.16 Å apart. Of the host's other atoms, these have drawn together: Si–O from 3.31 to 1.70 Å. Of the host's other atoms, these have drawn apart: Si–O from 1.62 to 2.77 Å and O–Zr from 2.28 to 3.14 Å.", "N_O(+5) has a charge correction of 2.9 eV, so its energy is less sure.", "N_O(+5) fits a point charge poorly, so its correction may be off by 0.2 eV, by a rough estimate.", "N_O(+3) has a state in which atoms of the host have joined or left their sites, which isn't counted, whether the host or a guest holds the further holes. It would lie under the less positive charges for a Fermi level below 1.52 eV.", "N_O(+4) has a state in which atoms of the host have joined or left their sites, which isn't counted, whether the host or a guest holds the further holes. It would lie under the less positive charges for a Fermi level below 1.59 eV. The state that is given lies 1.59 eV above it.", "N_O(+5) has a state in which atoms of the host have joined or left their sites, which isn't counted, whether the host or a guest holds the further holes. It would lie under the less positive charges for a Fermi level below 1.37 eV. The state that is given lies 1.36 eV above it.", "P_Si(-3) has more electrons than such parts usually hold, near the conduction band, so some may be the host's own.", "In HSE06 the host traps an electron by itself, 0.09 eV from the band's edge, so a further one that a defect holds no more than 0.05 eV deeper isn't counted."]}, "run_times": ["search of many r²SCAN relaxations, four at a time, in the small cell, 18 runs (96 atoms): 537 to 2,284 s each on 16 vCPUs (AMD EPYC).", "r²SCAN relaxation, in the main cell, 90 runs: 53 to 373 s each on 8 vCPUs (AMD EPYC, Intel Xeon).", "HSE06 band edges, in the primitive cell (12 atoms): 13 s on 32 vCPUs (AMD EPYC).", "r²SCAN band edges, in the primitive cell, 2 runs (12 atoms): 6 to 14 s each on 32 vCPUs (AMD EPYC).", "HSE06 relaxation, in the main cell, 43 runs: 6 to 27 s each on one H100.", "r²SCAN relaxation, in the large cell, 10 runs: 5 to 14 s each on one H100.", "PBE0 relaxation, in the main cell, 10 runs: 6 to 11 s each on one H100.", "PBE0 band edges, in the primitive cell (12 atoms): 22 s on 32 vCPUs (AMD EPYC)."]}